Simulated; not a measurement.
{"formula": "TlPbYF6", "space_group": "P4_2nm", "property": "relaxed structure and formation energy", "method": {"name": "r²SCAN", "program": "dft", "known_error": "On oxides and halides in our tests, it missed measured formation enthalpies by 0.07 eV per atom and volumes by 1% on average. Its competing phases and elements may have used any of our builds. Put on one zero, their energies agreed within 0.13 meV per atom in nine of ten, but about one magnetic run in fifty ended in another state."}, "notes": ["A learned potential took the relaxation's first steps, and DFT finished it. No distortion of lower symmetry was looked for, except any that an order of spins or orbitals brings, so the crystal may be unstable against one.", "The values with spin–orbit coupling rest on a further run, with no atom moved. All the others leave it out. In our tests on four compounds of Pb, formation energies lay 0.12 eV per atom below measured enthalpies on average without the coupling, and 0.03 below with it.", "The hull is built from a list of measured and predicted phases of these elements, in the same method. Most of those were relaxed by a learned potential and then loosely by DFT, which in a few left the potential's cell as it was.", "In our tests the cohesive energies of 22 transition metals missed by 0.4 eV per atom on average, and a compound carries its elements' errors in proportion.", "Without spin–orbit coupling, which lowers free atoms of Tl, Pb, Bi and Po, the cohesive energy is too high.", "A label such as F1 counts that element's sites, in the structure's order.", "Our list of phases has no other structure of this formula, so none was compared.", "The gap of a halide in r²SCAN is typically 25 to 35% too narrow, by our tests.", "With spin–orbit coupling a gap in r²SCAN is usually too narrow, so it needn't be nearer the real one than the gap without."], "values": {"formation_energy_eV_per_atom": -3.172, "energy_above_hull_meV_per_atom": 112, "cohesive_energy_eV_per_atom": 4.76, "band_gap_eV": 4.85, "gap_is_direct": false, "least_direct_gap_eV": 4.99, "density_g_per_cm3": 5.6, "volume_Å3_per_atom": 20.26, "magnetic_order": "none", "formation_energy_with_spin_orbit_eV_per_atom": -3.108, "band_gap_with_spin_orbit_eV": 4.36, "least_direct_gap_with_spin_orbit_eV": 4.49, "dimensions_of_bonding": 3, "is_polar": true, "nearest_neighbours_Å": {"Y–F": 2.18, "Pb–F": 2.43, "Tl–F": 2.63}, "neighbours": {"Tl": "6 F (2 at 2.63, 2 at 2.79 and 2 at 2.83 Å) [TlF₆ octahedron, angles 67 to 107°]", "Pb": "6 F (2 at 2.43, 2 at 2.44 and 2 at 2.56 Å) [PbF₆ octahedron, angles 63 to 102°]", "Y": "6 F (4 at 2.18 and 2 at 2.20 Å) [YF₆ octahedron, angles 76 to 96°]", "F1": "1 Y at 2.18 Å, 1 Pb at 2.56 Å and 1 Tl at 2.63 Å", "F2": "1 Y at 2.18 Å, 1 Pb at 2.43 Å and 1 Tl at 2.83 Å", "F3": "1 Y at 2.20 Å, 1 Pb at 2.44 Å and 1 Tl at 2.79 Å"}, "shortest_distances_of_other_pairs_Å": {"Tl–Pb": 3.82, "Tl–Y": 3.87, "Pb–Y": 3.9}, "lowest_mixture_of_other_formulas": [{"formula": "Pb4Y3F17", "space_group": "P1", "share_of_atoms": 0.667, "formation_energy_eV_per_atom": -3.548, "structure_is_from": "the Materials Project"}, {"formula": "TlF", "space_group": "Pbcm", "share_of_atoms": 0.204, "formation_energy_eV_per_atom": -1.882, "structure_is_from": "the Materials Project"}, {"formula": "TlY3F10", "space_group": "P6_3mc", "share_of_atoms": 0.13, "formation_energy_eV_per_atom": -4.131, "structure_is_from": "the Materials Project"}], "energy_above_that_mixture_meV_per_atom": 112}, "structure": {"cell": {"a": 5.609, "c": 11.591}, "sites": [["Tl", "2a", 0, 0, 0], ["Pb", "2a", 0, 0, 0.3299], ["Y", "2a", 0, 0, 0.6662], ["F", "4c", 0.1691, 0.1691, 0.5178], ["F", "4c", 0.1979, 0.1979, 0.7967], ["F", "4c", 0.2246, 0.2246, 0.1856]], "relaxed_in": "r²SCAN", "before_relaxation": {"source": "a calculated one from the Alexandria database", "space_group": "P4_2nm", "cell": {"a": 5.706, "c": 11.633}, "sites": [["Tl", "2a", 0, 0, 0], ["Pb", "2a", 0, 0, 0.3295], ["Y", "2a", 0, 0, 0.6664], ["F", "4c", 0.1681, 0.1681, 0.5163], ["F", "4c", 0.1984, 0.1984, 0.797], ["F", "4c", 0.2269, 0.2269, 0.1861]]}}, "notes_on_the_results": {"notes": ["Through its 6 F, Tl shares edges with 1 Pb and 1 Y, and corners with 4 Pb and 4 Y. Through its 6 F, Pb shares edges with 1 Tl and 1 Y, and corners with 4 Tl and 4 Y. Through its 6 F, Y shares edges with 1 Tl and 1 Pb, and corners with 4 Tl and 4 Pb.", "The formation energy is relative to hcp Tl, fcc Pb, hcp Y (ferromagnetic in r²SCAN, unlike the real metal; the moments lower that metal by about 40 meV per Y atom) and F₂ molecules.", "No moments survive from a start with parallel spins.", "The band gap is indirect, from Γ to a point near k = (0.36, 0, 0). The least direct gap lies at a point near k = (0.28, 0, 0). Here k is in the reciprocal axes of the conventional cell."]}, "run_times": {"relaxation_and_ground_state": ["The learned potential PET-MAD, first guess at the structure, which DFT may not use (18 atoms): 16 s on 4 vCPUs (AMD EPYC).", "r²SCAN single point, 2 runs (18 atoms): 7 s (16 k-points) and 25 s (32 k-points, spin-polarised) on 4 vCPUs (Intel Xeon).", "r²SCAN relaxation (18 atoms, 32 k-points, 6 steps): 25 s on 4 vCPUs (Intel Xeon).", "r²SCAN relaxation (18 atoms, 100 k-points, 2 steps): 12 s on 16 vCPUs (Intel Xeon).", "r²SCAN single point with band energies, 2 runs (18 atoms, 32 k-points): 15 s (bands at 12 k-points) and 24 s (bands at 27 k-points) on 4 vCPUs (Intel Xeon).", "r²SCAN+SOC single point with band energies, 2 runs (18 atoms, 16 k-points): 16 s (with a search for the band edges over many further k-points) and 26 s (bands at 12 k-points) on 16 vCPUs (Intel Xeon).", "Together these used 22 vCPU-minutes."]}}